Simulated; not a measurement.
{"formula": "Bi2IrSe4Cl", "space_group": "C2/m", "property": "refractive index and optical absorption", "method": {"name": "r²SCAN+rVV10 by independent particles, moved to HSE06's gap, without excitons, local fields, phonons or spin–orbit coupling", "program": "dft", "known_error": "In our tests on 54 crystals with direct gaps over 1.2 eV, it missed the refractive index measured below the gap by 3% on average, while Abbe numbers were about a quarter too high, and absorption near the edge was often only half the measured."}, "notes": ["Local fields would lower the index and the absorption most for light polarised perpendicular to its layers. In our tests on four layered semiconductors, that index less the one within the layers was 0.2 to 0.6 too high, so a large birefringence may be half the real one, and a small one many times too small or of the wrong sign. If p, d or f levels of Bi and Ir form a band edge, spin–orbit coupling mixes them, which can brighten a weak or forbidden transition, though not one that parity forbids, and can shrink the spread between polarisations.", "The onsets share the error of HSE06's gap. We have no test on such crystals, and in our tests on nine compounds of Pd, Pt or Ir without moments, none an oxide, fluoride or chloride, HSE06 missed the measured gap by 0.3 eV on average, either way.", "The remaining notes are on the crystal's structure and ground state.", "Without spin–orbit coupling, the gap in r²SCAN+rVV10 of a compound of Pb, Bi or Po can be far wider than the real one, as it is in PbTe and Bi₂Te₃."], "caution": "Some of these results are doubtful; see the notes after them.", "values": {"refractive_index_at_long_wavelengths": 3.68, "electronic_permittivity": 13.5, "refractive_index_at_589_nm": 4.53, "refractive_index_at_589_nm_by_polarisation": {"at 43° from c": 3.98, "at 18° from a": 4.34, "along b": 5.2}, "birefringence_at_long_wavelengths": 0.523, "birefringence_at_589_nm": 1.214, "abbe_number": null, "onset_of_direct_absorption_at_1_per_μm_eV": 1.4, "onset_above_band_gap_eV": 0.27, "onset_of_direct_absorption_at_10_per_μm_eV": 1.83, "direct_absorption_at_589_nm_per_μm": 21, "efficiency_of_an_ideal_solar_cell_0.5_μm_thick_by_direct_absorption_percent": 26.0}, "structure": {"cell": {"a": 12.243, "b": 3.929, "c": 8.735, "beta": 114.74}, "sites": [["Bi", "4i", 0.195, 0, 0.7188], ["Ir", "2a", 0, 0, 0], ["Se", "4i", 0.1515, 0, 0.3026], ["Se", "4i", 0.3853, 0, 0.0441], ["Cl", "2d", 0, 0.5, 0.5]], "relaxed_in": "r²SCAN+rVV10", "starting_structure": "a calculated one, made by putting other elements into a structure from the Materials Project or the Crystallography Open Database and relaxing it with the learned potential PET-OMat"}, "ground_state": {"method": "r²SCAN+rVV10", "program": "dft", "energy_above_hull_meV_per_atom": 37, "magnetic_order": "none"}, "notes_on_the_results": {"notes": ["Every transition is moved up by 0.32 eV, which makes the least direct gap 1.22 eV, as in HSE06. The band gap in HSE06 is 1.13 eV, and without phonons nothing is absorbed between the two.", "The transition across r²SCAN+rVV10's least direct gap, at Γ, is weak: its Kane energy 2|p|²/m is 0.65 eV, as a mean over polarisations. The first transition at that point whose mean Kane energy is 1 eV or more lies 0.39 eV higher.", "Some polarisation reaches 1 per μm at 1.26 eV, and at 1.54 eV all of them do, a spread of 0.29 eV. The first polarisation lies at 20° from c and the last along b, 90° apart.", "Up to 8 eV, the mean ε₂, smoothed by 0.1 eV, has a peak of 18 at 4.0 eV.", "Light of 589 nm lies above the direct gap, so the index there is the real part of a complex one, which we haven't tested and which can change fast with the wavelength. The mean index doesn't rise from 656 nm to 486, where it is 4.63 and 4.24, so it has no Abbe number.", "Sunlight (AM1.5G) offers 43.4 mA/cm² above the band gap of 1.13 eV, of which a film 500 nm thick on a mirror, with no reflection at its front, absorbs 34.0 by direct transitions. With only the radiative loss of a perfect absorber with that gap, a film's efficiency would be 26.0%.", "Spin–orbit coupling, which is left out, narrows the least direct gap by 0.05 eV, and may move the onsets by as much.", "The remaining notes are on the crystal's structure and ground state.", "The crystal's relaxation moved far from the starting structure."]}, "run_times": {"this_property": ["HSE06 single point with band energies (8 atoms, 108 k-points, bands at 9 k-points): 38 s on 16 vCPUs (Intel Xeon).", "r²SCAN+rVV10 single point with independent-particle optics (8 atoms, 189 k-points, 100 bands, k·p interpolation between the k-points): 66 s on 4 vCPUs (AMD EPYC).", "r²SCAN+rVV10 single point with independent-particle optics (8 atoms, 189 k-points, 1 k-point for the optics, 18 empty bands): 50 s on 4 vCPUs (Intel Xeon).", "Together these used 18 vCPU-minutes."]}}